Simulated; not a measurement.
{"formula": "PaVI6", "space_group": "P-31m", "property": "band gap", "method": {"name": "HSE06, without phonons or spin–orbit coupling", "program": "dft", "known_error": "We have no test on such magnets, and in our tests on four magnetic dioxides of actinides HSE06 missed the measured gap by 0.3 eV on average."}, "notes": ["The least direct gap is taken within one spin.", "HSE06 can hold up moments and open a false gap in a compound that is really a metal, as many with one d electron or a mixed valence are.", "Spin–orbit coupling, which is left out, splits a partly filled f shell, and may change this gap markedly.", "The remaining notes are on the crystal's structure and ground state.", "Few compounds of Pa have been made, so a missing competing phase is likelier than usual.", "A partly filled 5f shell has several states in r²SCAN, and a calculation can end in one that is up to 0.1 eV per atom above the lowest, with another gap and another ranking of the magnetic orders.", "r²SCAN puts the filled 5f levels of protactinium too high and the empty ones too low, so the real gap may be much wider than r²SCAN's, as it was by 1.5 to 2 eV in our tests of three dioxides.", "r²SCAN+U+rVV10 can choose the wrong magnetic order, or give one to a crystal that really has none."], "caution": "Some of these results are doubtful; see the notes after them.", "structure": {"cell": {"a": 7.289, "c": 7.098}, "sites": [["Pa", "1a", 0, 0, 0], ["V", "1b", 0, 0, 0.5], ["I", "6k", 0.3237, 0, 0.2671]], "relaxed_in": "r²SCAN+U+rVV10 (U = 1 eV on V)", "starting_structure": "a guess, made by putting other elements into another crystal's structure, and relaxing or resizing it with learned potentials"}, "values": {"band_gap_eV": 2.43, "gap_type": "indirect", "valence_top_at": "Γ", "conduction_bottom_at": "K", "least_direct_gap_eV": 2.47, "least_direct_gap_at": "K", "band_gap_with_spin_orbit_eV": null, "sizes_of_the_largest_moments_within_atomic_spheres_μB": {"V": 2.65, "Pa": 0.95}}, "ground_state": {"method": "r²SCAN+U+rVV10", "program": "dft", "energy_above_hull_meV_per_atom": 4, "band_gap_eV": 1.04, "band_gap_with_spin_orbit_eV": 0.85, "magnetic_order": "ferromagnetic", "kind_of_order_is_decided_in_this_method": false}, "notes_on_the_results": {"notes": ["Both edges belong to the minority spin.", "The moments change markedly in HSE06: one on Pa is 0.95 μB and has turned over, against 1.07 μB in r²SCAN+U+rVV10.", "HSE06's run for the gap ends with other moments than the ground state's: the net moment per formula unit goes from 4.00 to 2.00 μB and some moments are opposed to the others.", "HSE06 with spin–orbit coupling isn't set up here for magnets. The change that the coupling makes in r²SCAN+U+rVV10 would leave a gap of 2.24 eV, but what it does to this partly filled shell there needn't hold in HSE06.", "The remaining notes are on the crystal's structure and ground state.", "The crystal's relaxation began in space group C2/m with 8 atoms in the primitive cell, and ended within 0.03 Å of the higher symmetry of space group P-31m.", "The ground state's moments on protactinium are the spins alone, without the orbital moments that spin–orbit coupling brings. The real moments on protactinium, and their order, may be quite different, or they may vanish.", "The magnetic order is undecided, since the lowest states are too close to rank with confidence."]}, "run_times": {"this_property": ["HSE06 single point with band energies, 2 runs (8 atoms, 3×3×3 k-mesh, bands at 8 k-points, spin-polarised): 2.7 to 4.4 min each on 16 vCPUs.", "PBEsol+U single point, 2 runs (8 atoms, 8 k-points, spin-polarised): 11 to 87 s each on 4 vCPUs (Intel Xeon).", "PBEsol+U search for the lowest filling of the orbitals (8 atoms, 8 k-points, spin-polarised, light settings): 2.5 min on 4 vCPUs (Intel Xeon).", "Together these used 2.2 vCPU-hours."]}}